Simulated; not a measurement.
{"material": "amorphous Hf₀.₇La₀.₃O₁.₅₉N₀.₁₈ on 4H-SiC", "family": "amorphous insulators on GaN and silicon carbide", "design": {"channel": "4H-SiC", "host": "Hf", "guest": "La", "share": 0.3, "nitrogen": 0.1}, "what": "one cell of amorphous Hf₀.₇La₀.₃O₁.₅₉N₀.₁₈", "formula": "Hf24La10N6O54", "method": "Quenched from the melt with the learned potential PET-MAD, which also gave the vibrations, and relaxed with its cell in r²SCAN (our DFT code). The gap with vibrations is from one snapshot, so its difference from the gap at rest is noisy. A gap is at Γ. It passes over one filled level for every 20 anions, and up to as many empty ones that are spread over fewer than ten atoms. The optical permittivity is from r²SCAN in VASP.", "check_against_measurements": {"summary": "Barriers for holes were compared with 18 photoemission values from three groups, mostly of simple oxides on GaN. A change of insulator within one group's values was 0.63 eV off, against 1.03 eV for predicting no change, but among the metal oxides alone it was hardly better than predicting no change. Barriers for electrons failed the same check (1.6 eV off, no better than no change), and oxynitrides, the interface's own dipole and the other properties are unchecked.", "properties": {"barrier for holes": {"bar": "missed, with an error in a change of 0.63 eV, where 0.5 was allowed and predicting no change gives 1.03", "least_change_taken_as_resolved": "0.65 eV"}}, "failed": {"barrier for electrons": "an error in a change of 1.63 eV, against a bar of 0.50 and 1.60 for predicting no change"}}, "known_limit": "Against 12 measured cases on GaN and SiC, ten of this method's conduction edges were within about 0.8 eV, as often high as low. MgO's was about 3 eV too low, and that of an oxide of Al and Ti 1.5 eV too high. So a change in the barrier for electrons between insulators was no better than predicting none.", "caveats": ["By our own rule, a cell is partly crystallised if its cations' strongest Bragg peak is over half a perfect crystal's. Glassy ones have 0.15 to 0.4 of it, and some lie between.", "The hybrid's gaps of these glasses can miss those of real films by about 2 eV either way. Silica's is 9.9 eV against a measured 8.9 (Afanas'ev and Stesmans, 2000), and MgO's barriers on GaN are 2.3 eV for holes and 0.1 for electrons, against a measured 1.2 and 2.8 (Supardan and colleagues, 2019)."], "quench_ps": 14.1, "partly_crystallised": false, "density_g_cm3": 7.82, "optical_permittivity_zz": 4.131, "gap_ev": {"r2scan": 3.818, "hse06": 4.72, "dielectric_dependent_pbe0": 5.395, "dielectric_dependent_pbe0_with_vibrations": 5.352}, "cations": {"Hf": {"anions_around": 5.958, "median_bond_angstrom": 2.098}, "La": {"anions_around": 6.6, "median_bond_angstrom": 2.461}}, "largest_force_left_ev_angstrom": 0.051, "structure_from_learned_potential": {"lattice_angstrom": [[11.159, 0.0, 0.0], [0.0, 11.159, 0.0], [0.0, 0.0, 11.159]], "sites_fractional": [["La", 0.2602, 0.0968, 0.5347], ["Hf", 0.464, 0.6452, 0.4497], ["O", 0.6963, 0.0473, 0.8918], ["Hf", 0.2542, 0.7231, 0.0028], ["O", 0.1008, 0.6206, 0.6477], ["N", 0.3285, 0.4578, 0.7817], ["N", 0.6255, 0.8745, 0.7295], ["Hf", 0.3133, 0.3935, 0.3955], ["O", 0.8757, 0.5232, 0.8505], ["La", 0.4396, 0.2775, 0.8451], ["O", 0.348, 0.5534, 0.0003], ["O", 0.754, 0.8435, 0.268], ["Hf", 0.6718, 0.7105, 0.6369], ["O", 0.6898, 0.3325, 0.467], ["O", 0.3754, 0.7416, 0.8649], ["O", 0.7323, 0.5077, 0.6626], ["O", 0.3253, 0.3197, 0.2271], ["O", 0.8151, 0.4056, 0.0371], ["O", 0.4702, 0.067, 0.8658], ["O", 0.3218, 0.7615, 0.4201], ["Hf", 0.7319, 0.3312, 0.6403], ["O", 0.6517, 0.3463, 0.2271], ["Hf", 0.5421, 0.0491, 0.0373], ["N", 0.5174, 0.7708, 0.2798], ["Hf", 0.6523, 0.7391, 0.1609], ["O", 0.9435, 0.9971, 0.1759], ["La", 0.392, 0.8448, 0.6784], ["O", 0.0004, 0.7112, 0.2617], ["O", 0.3878, 0.2467, 0.4565], ["O", 0.6391, 0.6672, 0.8365], ["Hf", 0.0093, 0.3268, 0.4373], ["La", 0.9747, 0.83, 0.069], ["La", 0.8345, 0.1989, 0.1564], ["Hf", 0.8657, 0.0171, 0.5186], ["O", 0.4771, 0.0001, 0.3658], ["O", 0.8491, 0.7178, 0.7063], ["O", 0.2248, 0.9796, 0.3619], ["Hf", 0.7232, 0.5434, 0.9487], ["O", 0.9272, 0.1738, 0.9604], ["O", 0.7667, 0.8404, 0.5119], ["Hf", 0.6761, 0.4724, 0.3543], ["Hf", 0.919, 0.5513, 0.6714], ["Hf", 0.4575, 0.5832, 0.8295], ["O", 0.2069, 0.9169, 0.6369], ["O", 0.0581, 0.3792, 0.0424], ["O", 0.7554, 0.1002, 0.65], ["Hf", 0.1941, 0.4481, 0.9404], ["O", 0.1328, 0.8308, 0.9249], ["O", 0.584, 0.2511, 0.702], ["O", 0.7763, 0.6046, 0.2645], ["O", 0.604, 0.8656, 0.0316], ["O", 0.1269, 0.456, 0.3495], ["La", 0.4834, 0.428, 0.1259], ["Hf", 0.9395, 0.3548, 0.9052], ["O", 0.1364, 0.1472, 0.1971], ["N", 0.9867, 0.1412, 0.4317], ["O", 0.8849, 0.9096, 0.8843], ["O", 0.7951, 0.7119, 0.0162], ["O", 0.9275, 0.6176, 0.4903], ["O", 0.263, 0.2806, 0.9723], ["Hf", 0.8589, 0.7371, 0.3786], ["La", 0.9731, 0.5108, 0.1787], ["Hf", 0.2884, 0.184, 0.1205], ["Hf", 0.5897, 0.0554, 0.7232], ["O", 0.1788, 0.3243, 0.5376], ["O", 0.9742, 0.891, 0.4248], ["O", 0.964, 0.0198, 0.68], ["O", 0.7176, 0.0546, 0.4154], ["O", 0.1202, 0.6053, 0.0181], ["N", 0.0798, 0.4181, 0.7943], ["O", 0.3019, 0.5405, 0.51], ["O", 0.5363, 0.8068, 0.5239], ["O", 0.6547, 0.6235, 0.4673], ["Hf", 0.1974, 0.4621, 0.6612], ["Hf", 0.0581, 0.0268, 0.3086], ["Hf", 0.8592, 0.0887, 0.8165], ["La", 0.1381, 0.6698, 0.4313], ["O", 0.6101, 0.5832, 0.0887], ["O", 0.6591, 0.0977, 0.1609], ["O", 0.3841, 0.0204, 0.1334], ["O", 0.4874, 0.6344, 0.6534], ["N", 0.4823, 0.4859, 0.349], ["O", 0.4405, 0.0425, 0.6235], ["Hf", 0.6221, 0.8951, 0.3936], ["Hf", 0.3617, 0.8816, 0.2795], ["O", 0.4767, 0.2229, 0.0512], ["Hf", 0.7131, 0.8406, 0.8856], ["O", 0.9172, 0.3848, 0.5756], ["La", 0.567, 0.1909, 0.3546], ["La", 0.0433, 0.8351, 0.7355], ["O", 0.8358, 0.2723, 0.7784], ["O", 0.5671, 0.4482, 0.9], ["O", 0.2529, 0.7961, 0.1613], ["O", 0.8995, 0.3592, 0.2993]]}, "structure_after_r2scan": {"lattice_angstrom": [[11.198, -0.1, 0.341], [-0.1, 11.137, 0.064], [0.341, 0.064, 11.284]], "sites_fractional": [["La", 0.2728, 0.0949, 0.5338], ["Hf", 0.4539, 0.6531, 0.4597], ["O", 0.6963, 0.047, 0.8838], ["Hf", 0.2494, 0.7175, 0.0116], ["O", 0.0892, 0.6104, 0.6447], ["N", 0.3239, 0.4615, 0.7865], ["N", 0.6252, 0.8782, 0.729], ["Hf", 0.3218, 0.3926, 0.4074], ["O", 0.874, 0.5202, 0.8332], ["La", 0.4342, 0.2768, 0.8469], ["O", 0.3422, 0.5513, 0.0059], ["O", 0.7567, 0.844, 0.2601], ["Hf", 0.6625, 0.7175, 0.635], ["O", 0.682, 0.3396, 0.4669], ["O", 0.3779, 0.7441, 0.8787], ["O", 0.7255, 0.5048, 0.6565], ["O", 0.3482, 0.2944, 0.2513], ["O", 0.8089, 0.4167, 0.0318], ["O", 0.4716, 0.066, 0.8697], ["O", 0.3142, 0.7624, 0.42], ["Hf", 0.735, 0.3285, 0.6335], ["O", 0.6436, 0.3585, 0.2312], ["Hf", 0.5557, 0.0545, 0.0338], ["N", 0.5199, 0.7757, 0.2842], ["Hf", 0.6517, 0.74, 0.1596], ["O", 0.9556, 0.9968, 0.1776], ["La", 0.3907, 0.8521, 0.6986], ["O", 0.997, 0.7104, 0.2506], ["O", 0.4034, 0.2565, 0.4758], ["O", 0.6374, 0.6688, 0.8325], ["Hf", 0.0177, 0.3214, 0.4328], ["La", 0.9653, 0.8321, 0.0656], ["La", 0.863, 0.1864, 0.1551], ["Hf", 0.8625, 0.0136, 0.5148], ["O", 0.4764, 0.0025, 0.3685], ["O", 0.8423, 0.724, 0.6947], ["O", 0.2311, 0.9857, 0.3605], ["Hf", 0.7211, 0.5458, 0.9408], ["O", 0.9252, 0.1691, 0.9485], ["O", 0.7609, 0.8423, 0.5037], ["Hf", 0.6597, 0.4809, 0.3581], ["Hf", 0.9047, 0.5589, 0.6543], ["Hf", 0.4531, 0.583, 0.8372], ["O", 0.2096, 0.9232, 0.6496], ["O", 0.0399, 0.3666, 0.0435], ["O", 0.7587, 0.1099, 0.6409], ["Hf", 0.1882, 0.44, 0.9498], ["O", 0.1307, 0.8206, 0.9284], ["O", 0.5876, 0.2527, 0.71], ["O", 0.7682, 0.607, 0.2613], ["O", 0.6094, 0.8675, 0.032], ["O", 0.143, 0.4495, 0.3525], ["La", 0.4816, 0.4275, 0.1251], ["Hf", 0.9325, 0.3541, 0.8997], ["O", 0.1399, 0.1483, 0.1968], ["N", 0.9918, 0.1355, 0.4295], ["O", 0.884, 0.9114, 0.8809], ["O", 0.7945, 0.7096, 0.0053], ["O", 0.9248, 0.6188, 0.4766], ["O", 0.2719, 0.2893, 0.9996], ["Hf", 0.8565, 0.7401, 0.3702], ["La", 0.9541, 0.5084, 0.1699], ["Hf", 0.3018, 0.1771, 0.1336], ["Hf", 0.5912, 0.0602, 0.7235], ["O", 0.1802, 0.3195, 0.5442], ["O", 0.974, 0.8865, 0.4174], ["O", 0.9562, 0.0092, 0.67], ["O", 0.7212, 0.0561, 0.4103], ["O", 0.1136, 0.5959, 0.0266], ["N", 0.0876, 0.4005, 0.8068], ["O", 0.3009, 0.5423, 0.5181], ["O", 0.528, 0.8151, 0.5275], ["O", 0.6455, 0.63, 0.4696], ["Hf", 0.194, 0.4579, 0.6682], ["Hf", 0.0663, 0.021, 0.3106], ["Hf", 0.859, 0.0917, 0.8062], ["La", 0.1368, 0.6561, 0.4163], ["O", 0.6047, 0.5883, 0.0841], ["O", 0.6718, 0.104, 0.1505], ["O", 0.3965, 0.0169, 0.1368], ["O", 0.4804, 0.6434, 0.6619], ["N", 0.4748, 0.4997, 0.3507], ["O", 0.445, 0.0477, 0.6314], ["Hf", 0.6205, 0.8981, 0.3916], ["Hf", 0.3661, 0.8816, 0.2793], ["O", 0.4856, 0.2233, 0.0464], ["Hf", 0.7128, 0.8392, 0.8797], ["O", 0.9184, 0.3843, 0.5673], ["La", 0.5734, 0.1937, 0.3508], ["La", 0.0423, 0.8326, 0.7372], ["O", 0.8348, 0.2734, 0.774], ["O", 0.5609, 0.4498, 0.9023], ["O", 0.2605, 0.7906, 0.167], ["O", 0.9151, 0.3476, 0.297]]}, "run_times": ["r²SCAN and HSE06 on the channel's crystal in our DFT code (8 atoms): 8 s on 16 vCPUs (Intel Xeon).", "melt, quench and vibrations of the glass with PET-MAD, 6 runs (94 atoms): 1,290 to 2,328 s each on 4 vCPUs (AMD EPYC, Intel Xeon).", "r²SCAN relaxation of the glass in our DFT code, 6 runs (94 atoms): 141 to 1,200 s each on 16 vCPUs (AMD EPYC, Intel Xeon).", "levels of the glass in our DFT code, once with HSE06 and twice with dielectric-dependent PBE0, 6 runs (94 atoms): 397 to 1,052 s each on 16 vCPUs (AMD EPYC, Intel Xeon).", "melt and quench of the insulator on the channel with PET-MAD, 10 runs (271 atoms): 1,220 to 4,034 s each on 16 vCPUs (AMD EPYC).", "r²SCAN relaxation of the stack in our DFT code, 10 runs (367 atoms): 271 to 783 s each on 16 vCPUs (AMD EPYC, Intel Xeon)."]}